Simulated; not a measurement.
{"formula": "CoSb2O6", "space_group": "P-31m", "property": "band gap", "method": {"name": "HSE06, without phonons or spin–orbit coupling, but for the values that name the coupling", "program": "dft", "known_error": "In our tests on 44 magnetic insulators of 3d metals, HSE06 missed the measured gap, mostly an edge of absorption, by 0.7 eV on average, and was usually too wide."}, "notes": ["Whether the gap is direct is judged in the zone of the magnetic cell, which is twice as large as the crystal's primitive cell and folds its bands.", "Excitations within a partly filled d shell can absorb light far below this gap.", "That is with the moments along c, and is only an estimate, since a magnet's band edges may be other states in the two methods.", "The remaining notes are on the crystal's structure and ground state.", "r²SCAN+U can choose the wrong magnetic order, or give one to a crystal that really has none."], "caution": "The crystal's structure or ground state is in some doubt; see the notes after the results.", "structure": {"cell": {"a": 5.193, "c": 4.481}, "sites": [["Co", "1a", 0, 0, 0], ["Sb", "2d", "1/3", "2/3", 0.5], ["O", "6k", 0.3516, 0, 0.263]], "relaxed_in": "r²SCAN+U (U = 2.3 eV on Co)", "starting_structure": "a calculated one from the Open Quantum Materials Database"}, "values": {"band_gap_eV": 3.16, "gap_type": "indirect", "least_direct_gap_eV": 3.24, "band_gap_with_spin_orbit_eV": 3.16, "sizes_of_the_largest_moments_within_atomic_spheres_μB": {"Co": 2.7}}, "measured": ["Measured on Co(SbO3)2 (P42/mnm): optical gap 1.82 eV (powder, UV-visible spectroscopy).", "Measured on Co(SbO3)2 (P42/mnm): ordered moment 3.3 μB (for Co, give or take 0.2, extrapolated to 0 K, by neutron diffraction).", "Measured on Co(SbO3)2 (P42/mnm): ordered moment 3.3 μB (powder, for Co, neutron diffraction)."], "ground_state": {"method": "r²SCAN+U", "program": "dft", "energy_above_hull_meV_per_atom": 82, "band_gap_eV": 2.37, "band_gap_with_spin_orbit_eV": 2.38, "magnetic_order": "antiferromagnetic"}, "notes_on_the_results": {"notes": ["Spin–orbit coupling doesn't change the gap in r²SCAN+U on this structure, and so is taken not to change HSE06's.", "The remaining notes are on the crystal's structure and ground state.", "The crystal lies 82 meV per atom above another structure of this formula, a measured one (COD 1530639) in space group P4_2/mnm."]}, "run_times": {"this_property": ["HSE06 single point with band energies (18 atoms, 48 k-points, bands at 2 k-points, spin-polarised): 37 s on 16 vCPUs (AMD EPYC)."]}}